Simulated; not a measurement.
{"formula": "BaSb", "space_group": "P-62m", "property": "lattice thermal conductivity", "of": {"temperature_K": 600}, "method": {"name": "the phonons' Boltzmann equation with three-phonon, four-phonon and isotope scattering, and wave-like tunnelling between branches, on forces from r²SCAN+rVV10", "program": "The DFT code, phono3py 4.13 and FourPhonon 1.3, with our own scripts for the force constants", "known_error": "In our tests near 300 K, some in PBEsol, crystals that were too anharmonic for this method or had imaginary modes came out at 0.3 to 4 times the measured value."}, "notes": ["An element's sites are numbered in the order in which the structure lists them.", "Wavevectors q are in the reciprocal axes of the conventional cell.", "The values leave out spin–orbit coupling.", "The remaining notes are on the crystal's structure and ground state.", "With spin–orbit coupling a gap in r²SCAN+rVV10 is usually too narrow, so it needn't be nearer the real one than the gap without."], "caution": "Some of these results are doubtful; see the notes after them.", "structure": {"cell": {"a": 9.282, "c": 6.895}, "sites": [["Ba", "3f", 0.3137, 0, 0], ["Ba", "3g", 0.6482, 0, 0.5], ["Sb", "2e", 0, 0, 0.2925], ["Sb", "4h", "1/3", "2/3", 0.2125]], "relaxed_in": "r²SCAN+rVV10", "starting_structure": "a calculated one from the Open Quantum Materials Database"}, "values": {"conductivity_W_per_m_K": null}, "ground_state": {"method": "r²SCAN+rVV10", "program": "dft", "energy_above_hull_meV_per_atom": 2, "magnetic_order": "none"}, "notes_on_the_results": {"notes": ["The conductivity isn't settled, since in displacements as large as thermal motion's at 600 K the cubic forces are 31.1% of the harmonic ones, and we trust force constants of the lattice at rest only up to 30%. Its phonons' widths are on average 3.7% of their frequencies. The fitted force constants give no imaginary phonon.", "The solution itself came to 1.11 W/(m K), as a mean over directions. That and the figures below may be far off, and count as no values. In our tests, crystals that were too anharmonic mostly came out at 0.4 to 0.9 times their measured conductivities, but CuI at 4 times. The force constants were fitted to the forces in 90 randomly displaced supercells, with Born charges found by perturbation theory with r²SCAN.", "By direction, the solution came to 1.12 W/(m K) in the plane of a and b, and 1.08 along c.", "The heat capacity is 0.96 MJ/(m³ K). In displacements as large as classical thermal motion's, the cubic forces are 31% of the harmonic ones. The strongest bonds set that figure, which says little of a loosely held atom. Over all the modes, most of which carry little heat, the phonons' widths are on average 3.7% of their frequencies. Four-phonon collisions make 11% of the scattering of those that carry the heat.", "Half of the heat is carried by phonons below 35 cm⁻¹, and nine tenths below 74, in a spectrum that reaches 173 and whose widest gap runs from 155 to 168. Half is carried by free paths of over 13 nm, in modes that hold 2.2% of the heat capacity. Half is carried by phonons that are faster than 1.6 km/s, and half by those that live longer than 7.1 ps. These medians follow whichever modes still carry the heat, so more scattering can raise them.", "By frequency, in steps of 10 cm⁻¹ from zero, the shares of the heat are 9, 17, 16, 14, 16, 9, 5, 4 and 3%, with 5% above 90. By branch, counted from the lowest at each wavevector, the first 6 carry 25, 14, 26, 5, 4 and 3%, and the other 30 together 23%.", "These are the 8 modes with the largest shares of the heat on this mesh of 891 wavevectors, each with its number of equivalent wavevectors, its frequency, speed and lifetime, and their joint share: branch 3 at q = (1/9, 0, 0), ×6, 14 cm⁻¹, 3.1 km/s, 54 ps, 5.4%; branch 1 at q = (1/9, 0, 1/11), ×12, 10 cm⁻¹, 1.5 km/s, 100 ps, 4.4%; branch 1 at q = (1/9, 0, 0), ×6, 7 cm⁻¹, 1.5 km/s, 120 ps, 2.8%; branch 3 at q = (0, 0, 1/11), ×2, 13 cm⁻¹, 2.9 km/s, 69 ps, 2.1%; branch 3 at q = (1/9, 0, 1/11), ×12, 21 cm⁻¹, 3.2 km/s, 11 ps, 2.0%; branch 3 at q = (1/9, 1/9, 0), ×6, 25 cm⁻¹, 3.1 km/s, 21 ps, 1.6%; branch 3 at q = (2/9, 1/9, 1/11), ×24, 41 cm⁻¹, 2.9 km/s, 6.5 ps, 1.4%; branch 2 at q = (1/9, 0, 1/11), ×12, 11 cm⁻¹, 1.9 km/s, 22 ps, 1.4%. The modes nearest Γ also stand for the longer waves that the mesh misses, so their shares, and those of the lowest frequencies, depend on the mesh.", "It would be 12% higher without four-phonon scattering, the same with one isotope of each element, and 1% higher by relaxation times. Tunnelling between modes gives 15% of it, or 0.16 W/(m K), which is left out of the shares of the heat above. Our own correction for the longest sound waves, which phono3py's mesh samples poorly, gives 8% of the conductivity. In grains of 100 nm, whose walls scatter every phonon, it is 0.90 W/(m K), or 81% as much. That includes 0.16 W/(m K) of tunnelling, which was calculated again with the walls' scattering added to the modes' widths. Of the heat in those grains, tunnelling aside, half is carried below 41 cm⁻¹ and nine tenths below 82, and the lowest three branches carry 57%. Tunnelling isn't calculated again for the mean values without four-phonon scattering and with one isotope of each element, but is held at 0.16 W/(m K).", "By the fitted force constants, the lowest optical mode at Γ is 57 cm⁻¹, with 51% of its kinetic energy on Ba (48% on Ba1) and 49% on Sb (27% on Sb1 and 21% on Sb2); and the lowest mode of the waves that double the cell, at M, is 34 cm⁻¹, moving the atoms mostly perpendicular to c, with 51% of its kinetic energy on Sb (48% on Sb2) and 49% on Ba (26% on Ba1 and 23% on Ba2). Under 40 cm⁻¹ the fit can be off by tens of cm⁻¹, and can hide a weak instability. A mode can be low because its atoms are heavy, so these shares needn't show which atom is held most loosely.", "A separate calculation of its harmonic spectrum, by frozen waves, found no imaginary mode at its own wavevectors.", "The remaining notes are on the crystal's structure and ground state.", "In r²SCAN+rVV10, a gap as narrow as this crystal's is often half the real one, or less."]}, "run_times": {"this_property": ["Drawing of randomly displaced supercells: 1 s on 4 vCPUs (AMD EPYC).", "r²SCAN+rVV10 single point, 94 runs: from 18 s (36 atoms, 18 k-points) to 80 s (48 atoms, 12 k-points) on 16 vCPUs, summing to 72 min.", "r²SCAN DFPT permittivity and Born charges with their ground state (12 atoms, 80 k-points, 112-point k-mesh for the density and further k-points of its own for the field's response): 2.2 min on 16 vCPUs (AMD EPYC).", "phono3py and FourPhonon, phonon Boltzmann transport with three-phonon scattering and randomly sampled four-phonon processes, after a fit of force constants to given forces (12 atoms, 891 three-phonon q-points): 5.2 min on 16 vCPUs (AMD EPYC).", "Together these used 21 vCPU-hours."]}}